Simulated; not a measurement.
{"formula": "LaScO3", "space_group": "P6_3/mmc", "property": "phonon spectrum", "method": {"name": "harmonic phonons by finite displacements in r²SCAN", "program": "Our DFT code for the forces and phonopy 4.13 for the interpolation, with our own scripts for the force constants and sums", "known_error": "In our tests of r²SCAN, 11 of 136 crystals with a measured structure had an imaginary mode, and in 7 crystals whose lowest mode was at 20i to 73i cm⁻¹, VASP's lay within 9 cm⁻¹ of it."}, "notes": ["The force constants are from frozen waves at 8 distinct wavevectors, on a superlattice that is at least 13 Å across.", "The LO–TO splitting is from Born charges and ε∞ found by perturbation theory in our DFT code with r²SCAN.", "The zone's boundary is listed only where a wave doubles the cell.", "The dispersion's lines are in the reciprocal axes of the conventional cell, and run from Γ up to the wave that doubles the primitive cell. A point with * is interpolated, which is least sure for the lowest branches, and can make a real mode imaginary. At ζ = 0 the longitudinal modes have their shift for that direction.", "A negative frequency is an imaginary one.", "The remaining notes are on the crystal's structure and ground state.", "The gap in r²SCAN is typically 20 to 30% too narrow, by our tests."], "caution": "Some of these results are doubtful; see the notes after them.", "structure": {"cell": {"a": 3.759, "c": 12.324}, "sites": [["La", "2a", 0, 0, 0], ["Sc", "2c", "1/3", "2/3", 0.25], ["O", "2b", 0, 0, 0.25], ["O", "4f", "1/3", "2/3", 0.0859]], "relaxed_in": "r²SCAN", "starting_structure": "a calculated one from the Alexandria database"}, "values": {"has_imaginary_modes": true, "most_imaginary_frequency_cm-1": -72, "most_imaginary_at": "K", "highest_frequency_cm-1": 696, "optical_frequencies_at_gamma_cm-1": [79, 79, 114, 114, 130, 130, 130, 142, 161, 292, 292, 309, 309, 331, 331, 367, 367, 369, 369, 387, 387, 412, 423, 430, 623, 627, 696], "frequencies_at_zone_boundary_cm-1": {"M": [-49, 70, 107, 126, 183, 184, 188, 209, 217, 225, 251, 253, 282, 291, 314, 316, 316, 332, 347, 369, 378, 382, 390, 430, 440, 472, 496, 529, 581, 588], "L": [34, 34, 117, 117, 186, 186, 199, 199, 218, 218, 252, 252, 292, 292, 304, 304, 339, 339, 349, 349, 374, 374, 416, 416, 453, 453, 515, 515, 585, 585], "A": [51, 51, 51, 51, 84, 84, 124, 124, 124, 124, 188, 188, 298, 298, 298, 298, 347, 347, 347, 347, 382, 382, 382, 382, 418, 418, 625, 625, 696, 696]}, "dispersion_cm-1": {"(ζ, 0, 0)": {"ζ = 0": [0, 0, 0, 79, 79, 114, 114, 130, 130, 130, 142, 161, 292, 309, 309, 331, 331, 362, 367, 367, 369, 387, 387, 412, 423, 430, 580, 623, 627, 696], "ζ = 1/4*": [46, 77, 98, 106, 111, 149, 155, 157, 166, 198, 208, 224, 282, 305, 321, 323, 325, 335, 358, 366, 381, 384, 386, 405, 417, 449, 544, 609, 610, 611], "ζ = 1/2": [-49, 70, 107, 126, 183, 184, 188, 209, 217, 225, 251, 253, 282, 291, 314, 316, 316, 332, 347, 369, 378, 382, 390, 430, 440, 472, 496, 529, 581, 588]}, "(ζ, ζ, 0)": {"ζ = 0": [0, 0, 0, 79, 79, 114, 114, 130, 130, 130, 142, 161, 292, 309, 309, 331, 331, 362, 367, 367, 369, 387, 387, 412, 423, 430, 580, 623, 627, 696], "ζ = 1/3": [-72, 56, 173, 173, 189, 189, 207, 207, 216, 248, 263, 263, 264, 288, 294, 294, 347, 357, 357, 359, 359, 373, 413, 413, 465, 465, 492, 498, 577, 577], "ζ = 1/2": [-49, 70, 107, 126, 183, 184, 188, 209, 217, 225, 251, 253, 282, 291, 314, 316, 316, 332, 347, 369, 378, 382, 390, 430, 440, 472, 496, 529, 581, 588]}, "(0, 0, ζ)": {"ζ = 0": [0, 0, 0, 79, 79, 114, 114, 130, 130, 142, 161, 197, 292, 292, 309, 309, 331, 331, 367, 367, 369, 369, 387, 387, 412, 425, 623, 627, 696, 696], "ζ = 1/4*": [27, 27, 44, 70, 70, 118, 118, 120, 128, 128, 175, 195, 294, 294, 305, 305, 337, 337, 358, 358, 376, 376, 385, 385, 414, 423, 623, 626, 696, 696], "ζ = 1/2": [51, 51, 51, 51, 84, 84, 124, 124, 124, 124, 188, 188, 298, 298, 298, 298, 347, 347, 347, 347, 382, 382, 382, 382, 418, 418, 625, 625, 696, 696]}}, "density_of_states": {"bin_width_cm-1": 40, "percent_of_modes": [1, 4, 5, 7, 10, 9, 5, 9, 12, 13, 7, 4, 2, 3, 5, 3, 0, 0], "percent_imaginary": 1.5}, "mean_frequency_cm-1": null, "zero_point_energy_meV_per_atom": null, "vibrational_entropy_J_per_K_mol_atoms": null, "isochoric_heat_capacity_J_per_K_mol_atoms": null}, "ground_state": {"method": "r²SCAN", "program": "our DFT code", "energy_above_hull_meV_per_atom": 105, "magnetic_order": "none"}, "notes_on_the_results": {"notes": ["There are imaginary modes at 3 of the 8 wavevectors that were calculated. The lowest calculated mode is 72i cm⁻¹ at K. It has 77% of its kinetic energy on La and 23% on O, and moves the atoms mostly along c. O moves furthest. So the crystal would distort at 0 K, unless zero-point motion prevents it. Heat can make such a structure stable, which harmonic phonons can't show.", "The optical frequencies at Γ are without the shift of the longitudinal modes, which takes none above the highest.", "The sums over the modes don't count as values, since they need every mode to be real. With every imaginary mode, which is 1.5% of all, taken as a real one of the same size, the sums over the zone give a mean frequency of 307 cm⁻¹, a zero-point energy of 57.1 meV per atom, and at 298 K an entropy of 21.9 and a heat capacity of 20.4 J/(K·mol of atoms). The lowest gap in the spectrum runs from 472 to 492 cm⁻¹.", "The remaining notes are on the crystal's structure and ground state.", "The crystal lies 105 meV per atom above another structure of this formula, a measured one (COD 1532823) in space group Pnma."]}, "run_times": {"this_property": ["Our DFT code, r²SCAN single point, 23 runs: from 9 s (10 atoms, 72 k-points) to 30 s (20 atoms, 36 k-points) on 4 vCPUs (AMD EPYC), summing to 7.8 min.", "Our DFT code, r²SCAN single point, 15 runs: from 12 s (30 atoms, 24 k-points) to 32 s (60 atoms, 12 k-points) on 16 vCPUs (AMD EPYC), summing to 5.5 min.", "Our DFT code, r²SCAN DFPT permittivity and Born charges with their ground state (10 atoms, 72 k-points, further k-points of its own for the field's response): 14 s on 4 vCPUs (AMD EPYC).", "phonopy, phonon spectrum and thermal properties from given force constants (10 atoms): 3 s on 4 vCPUs (AMD EPYC).", "phonopy, phonon density of states from given force constants (10 atoms): 3 s on 4 vCPUs (AMD EPYC).", "phonopy, phonon dispersion from given force constants (10 atoms): 2 s on 4 vCPUs (AMD EPYC).", "Together these used 2.0 vCPU-hours."]}}